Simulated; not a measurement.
{"formula": "Li2TlTaS4", "space_group": "I-42m", "property": "band gap", "method": {"name": "HSE06, without phonons or spin–orbit coupling, but for the values that name the coupling", "program": "dft", "known_error": "In our tests on 150 semiconductors to which it gave 1 to 4 eV, HSE06 missed the measured gap by 0.3 eV on average, and was up to about 1 eV too narrow in ionic ones."}, "notes": ["The change that spin–orbit coupling makes to the gap is from HSE06 made self-consistent with it.", "In our tests on 16 gaps under 4 eV, HSE06 with the coupling was 0.2 eV narrower than measured on average, and it can be 1 eV narrower in an ionic crystal.", "Coordinates of k are in the reciprocal axes of the conventional cell."], "structure": {"cell": {"a": 6.702, "c": 8.522}, "sites": [["Li", "4d", 0, 0.5, 0.25], ["Tl", "2a", 0, 0, 0], ["Ta", "2b", 0, 0, 0.5], ["S", "8i", 0.1951, 0.1951, 0.3437]], "relaxed_in": "r²SCAN", "starting_structure": "a calculated one from the Alexandria database"}, "values": {"band_gap_eV": 2.83, "gap_type": "direct", "valence_top_at": "zone-boundary point k = (0.5, 0, 0.5)", "conduction_bottom_at": "zone-boundary point k = (0.5, 0, 0.5)", "least_direct_gap_eV": 2.83, "band_gap_with_spin_orbit_eV": 2.77, "least_direct_gap_with_spin_orbit_eV": 2.77}, "ground_state": {"method": "r²SCAN", "program": "dft", "energy_above_hull_meV_per_atom": 34, "band_gap_eV": 2.35, "band_gap_with_spin_orbit_eV": 2.29, "magnetic_order": "none"}, "run_times": {"this_property": ["HSE06 single point with band energies, 2 runs (8 atoms): 11 s (3×3×3 k-mesh, bands at 1 k-point) and 17 s (75 k-points, bands at 5 k-points) on 16 vCPUs (Intel Xeon).", "HSE06+SOC single point with band energies (8 atoms, 3×3×3 k-mesh, bands at 1 k-point): 44 s on 16 vCPUs (Intel Xeon).", "Together these used 19 vCPU-minutes."]}}